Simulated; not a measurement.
{"molecule": "NbF5(SMe2)", "what": "How (dimethyl sulfide)pentafluoroniobium ionises, takes up an electron and breaks into ions, in the gas", "formula": "C2H6F5NbS", "ligands": {"SMe2": "dimethyl sulfide"}, "about": "Each species is calculated as one molecule in vacuum, in its lowest form found. Molecules are chosen to fill series, and some have never been made.", "series": ["The ions of NbF5L (L neutral), in the gas", "Ions by the loss of F from NbF5L (L neutral), in the gas", "Ions by the loss of L from NbF5L (L neutral), in the gas"], "method": {"program": "PySCF 2.15.1, with density fitting. Our own code converges most of its orbitals, by direct minimisation, moves the atoms, and does some of its sums in a faster order.", "structures": "Relaxed in ωB97X-D3(BJ) and def2-TZVP (def2-SVP on C and H past 12 atoms), with core potentials beyond Kr, and with diffuse s and p functions for an anion. Differences of its forces gave the harmonic vibrations. Hirshfeld's charges and spins rest on spherical, spin-restricted Hartree–Fock atoms in their ground configurations, with fractional fillings.", "search": "A neutral's shapes, conformers and spins were searched with the learned potential OrbMol-v2, and then with DFT. Each ion was relaxed in its likely spins, first in def2-SVP, from the neutral's structure, from forms that the potential proposed and, with up to 8 atoms, from stretched and bent ones. It's the lowest form that any start reached, even if its bonds changed. Other isomers weren't searched for, and may lie lower. For NbF4(SMe2)⁻, a low form with other bonds that the search had passed over was then tried in ωB97M-V. DFT then also relaxed NbF4(SMe2)⁻ from the potential's forms with an S–C bond of the dimethyl sulfide broken. No neutral had such a start, so an affinity to one of those forms includes the energy of its change of bonds. Whatever its spin, such a further form is given only if, with the shared terms, it's over 0.05 eV below the first in ωB97M-V, and below it in another functional too.", "energies": "Differences of single points on those structures, with all electrons and scalar relativity (X2C), in x2c-TZVPPall with diffuse s, p and d functions (on H, x2c-TZVPall with a diffuse s). Each electronic state is the lowest found in ωB97X-D3(BJ), and the other methods start from it. Open shells are unrestricted, and so is a singlet where that was found to lower it. The main method is ωB97M-V, whose VV10 term is added after convergence, and B2GP-PLYP is a double hybrid. Each species has the spin that is lowest in ωB97M-V, unless all three other functionals put another lower. PBE0, and r²SCAN more so, tend to spread a hole or an extra electron too widely, which makes such ions too stable. An anion counts only if it holds its electron, in ωB97M-V and at its own structure, since the energy of one that doesn't depends on the basis.", "shared_terms": "Every method's value includes the same spin–orbit shift, from two-component X2C with Boettger's screening, in a split-valence basis, with 30% exact and 70% non-collinear Slater exchange, whose spin part is scaled where a transition metal's spin would otherwise change. In tests that scaling itself lowered a state by up to 0.14 eV (2% of an ionisation energy), and which states had it isn't recorded. The shift can also miss much of a degenerate level's lowering, which matters most in small radicals of heavy metals. Adiabatic values and thresholds are for 0 K, with the same unscaled zero-point energies. Vertical ones have none. An affinity is positive where the anion lies below the neutral.", "neutrals_whose_search_was_refined_in_PBE0-D3(BJ)_in_dft": ["NbF5(SMe2)", "NbF5", "Me2S"]}, "checks_against_measurements": ["On 24 measured vertical ionisation energies of transition metals' compounds (d⁰ and d¹⁰ halides and oxides, metallocenes and two carbonyls), ωB97M-V is off by a mean of 0.22 eV (2.3%), which passes the limit of 5% that was set beforehand, as do its trends. It had no case like this one, so this counts as unchecked.", "On 23 measured adiabatic ionisation energies of transition metals' compounds (small oxides, carbonyls, Cp compounds and three monofluorides), ωB97M-V is off by a mean of 0.22 eV (2.9%), which passes the limit of 5% that was set beforehand, as do its trends. It had no case like this one, so this counts as unchecked.", "On 36 measured adiabatic electron affinities of transition metals' compounds (mostly oxides and carbonyls, with only two halides), ωB97M-V is off by a mean of 0.20 eV (9.8%), which passes the limit of 12% that was set beforehand, as do its trends. It had no case like this one, so this counts as unchecked.", "On 14 measured vertical detachment energies (two thirds of them of metal halides' closed-shell anions), ωB97M-V is off by a mean of 0.13 eV (2.7%), but that is too few to judge. It gave no value for 1 more. Its mean signed error is -2.0%, and its largest is 0.22 eV. Its differences between related molecules are 17% off, and 5 of the 5 that are clearly not zero have the right sign. The other methods' mean errors are PBE0-D3(BJ) 11.1% on 14, r²SCAN-D4 15.0% on 14, B2GP-PLYP-D3(BJ) 5.4% on 14, CCSD(T) 1.2% on 14.", "On 16 measured thresholds of dissociative ionisation (of halomethanes, three hydrides and three carbonyls), ωB97M-V is off by a mean of 0.25 eV (2.1%), which passes the limit of 3% that was set beforehand, as do its trends. It had no case like this one, so this counts as unchecked.", "Vertical affinities and the other thresholds have no check of their own."], "check_of_the_search": "120 of these molecules, of up to 25 atoms, were drawn at random and calculated again from other starts, with twice the search. Of 63 main-group ones, 59 kept their ionisation energies and adiabatic affinity within 0.05 eV (about 0.5% of an ionisation energy), and in 1 a value changed by over 0.2 eV or only one search found the ion. Of 57 with a transition metal, 54 kept their ionisation energies and adiabatic affinity within 0.05 eV (about 0.5% of an ionisation energy), and in none a value changed by over 0.2 eV or only one search found the ion.", "check_in_a_second_code": "Psi4 1.11 repeated ωB97M-V's single points for 56 small molecules drawn at random, from its own first guess and with no search for the electronic state. Of 99 adiabatic ionisation energies and affinities, 88 agree within 0.02 eV (about 0.2% of an ionisation energy, or 1% of an affinity), and 9 differ by over 0.1 eV. In 8 of those Psi4's total energies are the higher, as they would be if it stopped in a higher state. The median difference is 0.3 meV. ", "ionisation": {"vertical_ionisation_energy": {"eV": {"ωB97M-V": 10.43, "PBE0-D3(BJ)": 10.28, "r²SCAN-D4": 10.1, "B2GP-PLYP-D3(BJ)": 10.4}, "agreement": "They agree on its sign, and span 0.33 eV (3% of ωB97M-V's).", "of_which_eV": {"spin–orbit": 0.0}}, "adiabatic_ionisation_energy": {"the_ion_is": "loosely held pieces", "eV": {"ωB97M-V": 9.12, "PBE0-D3(BJ)": 8.97, "r²SCAN-D4": 8.92, "B2GP-PLYP-D3(BJ)": 9.15}, "agreement": "They agree on its sign, and span 0.23 eV (3% of ωB97M-V's).", "of_which_eV": {"zero-point": -0.07, "spin–orbit": 0.0}}, "the_ion's_relaxation_from_the_neutral's_structure_in_ωB97M-V_eV": -1.24, "the_orbital_that_is_emptied_in_ωB97M-V": {"percent_on": {"S 3p": 75, "H 1s": 10, "F 2p": 5}, "rms_radius_Å": 1.7, "without_that_electron_it_is_a": "doublet"}, "notes": ["NbF5(SMe2)⁺ has 1 stretched or broken Nb–S bond (4.48 Å). Without the long bond, its pieces are NbF5 (Hirshfeld charge +0.10) and C2H6S (Hirshfeld charge +0.90).", "A spectrum is unlikely to show the adiabatic value, since that form is so unlike the neutral, and a barrier may lie between them."]}, "attachment": {"vertical_electron_affinity": {"eV": {"ωB97M-V": 0.83, "PBE0-D3(BJ)": 0.74, "r²SCAN-D4": 0.61, "B2GP-PLYP-D3(BJ)": 0.7}, "agreement": "They agree on its sign, and span 0.22 eV (27% of ωB97M-V's).", "of_which_eV": {"spin–orbit": 0.04}}, "adiabatic_electron_affinity": {"eV": {"ωB97M-V": 1.62, "PBE0-D3(BJ)": 1.44, "r²SCAN-D4": 1.22, "B2GP-PLYP-D3(BJ)": 1.48}, "agreement": "They agree on its sign, and span 0.40 eV (25% of ωB97M-V's).", "of_which_eV": {"zero-point": 0.06, "spin–orbit": 0.0}}, "anion's_vertical_detachment_energy": {"eV": {"ωB97M-V": 2.24, "PBE0-D3(BJ)": 2.07, "r²SCAN-D4": 1.7, "B2GP-PLYP-D3(BJ)": 2.05}, "agreement": "They agree on its sign, and span 0.54 eV (24% of ωB97M-V's).", "of_which_eV": {"spin–orbit": 0.0}}, "the_ion's_relaxation_from_the_neutral's_structure_in_ωB97M-V_eV": -0.76, "the_extra_electron's_orbital_in_the_relaxed_anion_in_ωB97M-V": {"percent_on": {"Nb 4d": 70, "F 2p": 19, "beyond the free atoms' filled and partly filled shells": 9}, "rms_radius_Å": 1.4, "without_that_electron_it_is_a": "singlet"}}, "breaking": {"a_threshold_is": "The least energy that an electron has to bring, for two parts at rest in their lowest forms. An ion can appear later than that, since no barrier or rate of breaking is calculated, and attachment happens only at the molecule's resonances, which aren't calculated either. A negative threshold means that the step gives out energy. To break a bond into neutrals or an ion pair, an electron usually has to excite the molecule first, which can take several eV more than the energy given. Only the breaks that are listed were calculated, and another, such as one within a ligand or the loss of H2 or HX, may need less.", "breaks": [{"parts": [{"species": "NbF4(SMe2)", "name": "(dimethyl sulfide)tetrafluoroniobium", "spins": {"NbF4(SMe2)": "doublet", "NbF4(SMe2)⁺": "singlet", "NbF4(SMe2)⁻": "singlet"}, "in_ωB97M-V_eV": {"adiabatic ionisation energy": 7.18, "adiabatic electron affinity, to NbF4(SMe2)⁻ (rearranged)": 2.51}, "notes": ["NbF4(SMe2)⁻ has 1 stretched or broken C–S bond (2.78 Å) and 1 new Nb–C contact at a bonding distance (2.21 Å).", "In ωB97M-V a singlet form of NbF4(SMe2)⁻ with its dimethyl sulfide whole, in loosely held pieces, lies 1.38 eV higher at 0 K, and gives an affinity of 1.13 eV. In the search's def2-SVP, the lowest form with the neutral's bonds is a triplet 1.6 eV above the lowest of all, and may not be a minimum."]}, {"species": "F", "name": "fluorine atom", "spins": {"F": "doublet", "F⁺": "triplet", "F⁻": "singlet"}, "in_ωB97M-V_eV": {"adiabatic ionisation energy": 17.43, "adiabatic electron affinity": 3.34}}], "thresholds": [{"bond dissociation energy at 0 K": "NbF5(SMe2) → NbF4(SMe2) + F", "eV": {"ωB97M-V": 5.29, "PBE0-D3(BJ)": 5.23, "r²SCAN-D4": 5.62, "B2GP-PLYP-D3(BJ)": 5.38}, "agreement": "They agree on its sign, and span 0.39 eV (7% of ωB97M-V's).", "of_which_eV": {"zero-point": -0.1, "spin–orbit": -0.01}}, {"dissociative ionisation": "e⁻ + NbF5(SMe2) → NbF4(SMe2)⁺ + F + 2 e⁻", "eV": {"ωB97M-V": 12.47, "PBE0-D3(BJ)": 12.22, "r²SCAN-D4": 12.37, "B2GP-PLYP-D3(BJ)": 12.4}, "agreement": "They agree on its sign, and span 0.25 eV (2% of ωB97M-V's).", "of_which_eV": {"zero-point": -0.05, "spin–orbit": 0.0}, "dissociation_energy_of_NbF5(SMe2)⁺_into_these_in_ωB97M-V_eV": 3.35}, {"dissociative ionisation": "e⁻ + NbF5(SMe2) → NbF4(SMe2) + F⁺ + 2 e⁻", "eV": {"ωB97M-V": 22.72, "PBE0-D3(BJ)": 22.66, "r²SCAN-D4": 23.14, "B2GP-PLYP-D3(BJ)": 22.75}, "agreement": "They agree on its sign, and span 0.48 eV (2% of ωB97M-V's).", "of_which_eV": {"zero-point": -0.1, "spin–orbit": 0.0}, "dissociation_energy_of_NbF5(SMe2)⁺_into_these_in_ωB97M-V_eV": 13.6}, {"dissociative attachment": "e⁻ + NbF5(SMe2) → NbF4(SMe2)⁻ (rearranged) + F", "eV": {"ωB97M-V": 2.78, "PBE0-D3(BJ)": 2.71, "r²SCAN-D4": 2.81, "B2GP-PLYP-D3(BJ)": 2.72}, "agreement": "They agree on its sign, and span 0.10 eV (4% of ωB97M-V's).", "of_which_eV": {"zero-point": -0.17, "spin–orbit": 0.0}, "dissociation_energy_of_NbF5(SMe2)⁻_into_these_in_ωB97M-V_eV": 4.4}, {"dissociative attachment": "e⁻ + NbF5(SMe2) → NbF4(SMe2) + F⁻", "eV": {"ωB97M-V": 1.95, "PBE0-D3(BJ)": 2.01, "r²SCAN-D4": 2.33, "B2GP-PLYP-D3(BJ)": 2.03}, "agreement": "They agree on its sign, and span 0.38 eV (19% of ωB97M-V's).", "of_which_eV": {"zero-point": -0.1, "spin–orbit": 0.0}, "dissociation_energy_of_NbF5(SMe2)⁻_into_these_in_ωB97M-V_eV": 3.58}, {"ion pair": "e⁻ + NbF5(SMe2) → NbF4(SMe2)⁺ + F⁻ + e⁻", "eV": {"ωB97M-V": 9.13, "PBE0-D3(BJ)": 9.0, "r²SCAN-D4": 9.09, "B2GP-PLYP-D3(BJ)": 9.05}, "agreement": "They agree on its sign, and span 0.13 eV (1% of ωB97M-V's).", "of_which_eV": {"zero-point": -0.05, "spin–orbit": 0.0}}]}, {"parts": [{"species": "NbF5", "name": "niobium pentafluoride", "spins": {"NbF5": "singlet", "NbF5⁺": "doublet", "NbF5⁻": "doublet"}, "in_ωB97M-V_eV": {"adiabatic ionisation energy": 13.22, "adiabatic electron affinity": 1.96}}, {"species": "Me2S", "name": "dimethyl sulfide", "spins": {"Me2S": "singlet", "Me2S⁺": "doublet"}, "in_ωB97M-V_eV": {"adiabatic ionisation energy": 8.57}, "notes": ["No form of Me2S⁻ was found that holds its electron and lies less than 1 eV above Me2S, in ωB97X-D3(BJ) and without zero-point energy."]}], "thresholds": [{"bond dissociation energy at 0 K": "NbF5(SMe2) → NbF5 + Me2S", "eV": {"ωB97M-V": 0.9, "PBE0-D3(BJ)": 0.88, "r²SCAN-D4": 0.9, "B2GP-PLYP-D3(BJ)": 0.98}, "agreement": "They agree on its sign, and span 0.10 eV (11% of ωB97M-V's).", "of_which_eV": {"zero-point": -0.06, "spin–orbit": 0.0}}, {"dissociative ionisation": "e⁻ + NbF5(SMe2) → NbF5⁺ + Me2S + 2 e⁻", "eV": {"ωB97M-V": 14.12, "PBE0-D3(BJ)": 14.01, "r²SCAN-D4": 14.11, "B2GP-PLYP-D3(BJ)": 14.21}, "agreement": "They agree on its sign, and span 0.20 eV (1% of ωB97M-V's).", "of_which_eV": {"zero-point": -0.09, "spin–orbit": 0.0}, "dissociation_energy_of_NbF5(SMe2)⁺_into_these_in_ωB97M-V_eV": 5.0}, {"dissociative ionisation": "e⁻ + NbF5(SMe2) → NbF5 + Me2S⁺ + 2 e⁻", "eV": {"ωB97M-V": 9.46, "PBE0-D3(BJ)": 9.31, "r²SCAN-D4": 9.28, "B2GP-PLYP-D3(BJ)": 9.5}, "agreement": "They agree on its sign, and span 0.22 eV (2% of ωB97M-V's).", "of_which_eV": {"zero-point": -0.11, "spin–orbit": 0.0}, "dissociation_energy_of_NbF5(SMe2)⁺_into_these_in_ωB97M-V_eV": 0.35}, {"dissociative attachment": "e⁻ + NbF5(SMe2) → NbF5⁻ + Me2S", "eV": {"ωB97M-V": -1.06, "PBE0-D3(BJ)": -0.93, "r²SCAN-D4": -0.63, "B2GP-PLYP-D3(BJ)": -0.88}, "agreement": "They agree on its sign, and span 0.43 eV (41% of ωB97M-V's).", "of_which_eV": {"zero-point": -0.13, "spin–orbit": -0.01}, "dissociation_energy_of_NbF5(SMe2)⁻_into_these_in_ωB97M-V_eV": 0.56}, {"ion pair": "e⁻ + NbF5(SMe2) → NbF5⁻ + Me2S⁺ + e⁻", "eV": {"ωB97M-V": 7.51, "PBE0-D3(BJ)": 7.51, "r²SCAN-D4": 7.75, "B2GP-PLYP-D3(BJ)": 7.64}, "agreement": "They agree on its sign, and span 0.24 eV (3% of ωB97M-V's).", "of_which_eV": {"zero-point": -0.17, "spin–orbit": -0.01}}]}], "notes": ["In ωB97M-V the lowest dissociative ionisation here is e⁻ + NbF5(SMe2) → NbF5 + Me2S⁺ + 2 e⁻, at 9.46 eV. It's the lowest in the other methods too.", "In ωB97M-V the lowest dissociative attachment here is e⁻ + NbF5(SMe2) → NbF5⁻ + Me2S, at -1.06 eV. It's the lowest in the other methods too."]}, "structures": [{"species": "NbF5(SMe2)", "spin": "singlet", "in_ωB97X-D3(BJ)": {"parts": [{"part": "Nb", "count": 1, "Hirshfeld_charge_e": 0.99}, {"part": "F", "count": 1, "distances_Å": {"Nb–F": 1.844}, "Hirshfeld_charge_e": -0.23}, {"part": "F", "count": 1, "distances_Å": {"Nb–F": 1.885}, "Hirshfeld_charge_e": -0.27}, {"part": "F", "count": 3, "distances_Å": {"Nb–F": 1.866}, "Hirshfeld_charge_e": -0.26}, {"part": "SMe2", "count": 1, "distances_Å": {"Nb–S": 2.69}, "Hirshfeld_charge_e": 0.27}], "angles_degrees": {"F–Nb–F": [88, 89, 97, 99, 100, 160, 164], "F–Nb–S": [80, 81, 83, 178]}, "zero_point_energy_eV": 2.456, "atoms_Å": "Nb 0.000 0.000 0.000; F -1.419 1.014 -0.597; F 0.187 0.830 1.682; F 0.214 -1.105 -1.489; F 1.427 1.046 -0.620; F -0.929 -1.391 0.847; C 1.461 -1.989 2.537; S 2.076 -1.423 0.950; C 3.215 -0.138 1.473; H 1.002 -1.154 3.084; H 2.289 -2.426 3.111; H 0.702 -2.755 2.336; H 4.029 -0.592 2.054; H 3.619 0.326 0.565; H 2.684 0.618 2.066"}}, {"species": "NbF5(SMe2)⁺", "spin": "doublet", "⟨S²⟩_in_ωB97M-V": 0.75, "starts_relaxed": {"by the learned potential": 20, "by DFT": 3}, "in_ωB97X-D3(BJ)": {"parts": [{"part": "Nb", "count": 1, "Hirshfeld_charge_e": 1.19, "Hirshfeld_spin": 0.0}, {"part": "F", "count": 3, "distances_Å": {"Nb–F": 1.821}, "Hirshfeld_charge_e": -0.19, "Hirshfeld_spin": 0.0}, {"part": "F", "count": 1, "distances_Å": {"Nb–F": 1.94}, "Hirshfeld_charge_e": -0.28, "Hirshfeld_spin": 0.03}, {"part": "F", "count": 1, "distances_Å": {"Nb–F": 1.833}, "Hirshfeld_charge_e": -0.2, "Hirshfeld_spin": 0.0}, {"part": "SMe2", "count": 1, "distances_Å": {"Nb–S": 4.482}, "Hirshfeld_charge_e": 0.9, "Hirshfeld_spin": 0.96}], "angles_degrees": {"F–Nb–F": [87, 88, 93, 120, 179], "F–Nb–S": [16, 79, 104, 162]}, "zero_point_energy_eV": 2.39, "atoms_Å": "Nb 0.000 0.000 0.000; F -0.737 1.140 1.214; F 1.349 -0.429 1.327; F -1.256 0.386 -1.278; F 1.375 0.572 -1.058; F -0.450 -1.769 0.026; C 2.614 -2.035 3.634; S 3.515 -1.782 2.135; C 4.236 -0.185 2.366; H 1.884 -1.218 3.746; H 3.323 -2.027 4.479; H 2.108 -3.007 3.564; H 4.922 -0.228 3.227; H 4.783 0.074 1.450; H 3.430 0.539 2.562"}}, {"species": "NbF5(SMe2)⁻", "spin": "doublet", "⟨S²⟩_in_ωB97M-V": 0.75, "starts_relaxed": {"by the learned potential": 20, "by DFT": 3}, "in_ωB97X-D3(BJ)": {"parts": [{"part": "Nb", "count": 1, "Hirshfeld_charge_e": 0.69, "Hirshfeld_spin": 0.81}, {"part": "F", "count": 1, "distances_Å": {"Nb–F": 1.937}, "Hirshfeld_charge_e": -0.36, "Hirshfeld_spin": 0.05}, {"part": "F", "count": 2, "distances_Å": {"Nb–F": 1.922}, "Hirshfeld_charge_e": -0.32, "Hirshfeld_spin": 0.0}, {"part": "F", "count": 1, "distances_Å": {"Nb–F": 2.015}, "Hirshfeld_charge_e": -0.38, "Hirshfeld_spin": 0.05}, {"part": "F", "count": 1, "distances_Å": {"Nb–F": 1.981}, "Hirshfeld_charge_e": -0.4, "Hirshfeld_spin": 0.06}, {"part": "SMe2", "count": 1, "distances_Å": {"Nb–S": 2.729}, "Hirshfeld_charge_e": 0.07, "Hirshfeld_spin": 0.03}], "angles_degrees": {"F–Nb–F": [89, 90, 91, 92, 102, 157, 177], "F–Nb–S": [78, 82, 95, 174]}, "zero_point_energy_eV": 2.398, "atoms_Å": "Nb 0.000 0.000 0.000; F -1.079 1.461 -0.674; F -1.343 -1.304 0.437; F 1.772 0.730 -0.149; F -0.106 0.704 1.885; F 0.160 -0.767 -1.820; C 0.385 -2.385 2.535; S 1.495 -1.946 1.193; C 2.649 -0.911 2.099; H -0.036 -1.465 2.963; H 0.921 -2.976 3.293; H -0.430 -2.976 2.098; H 3.179 -1.507 2.857; H 3.358 -0.505 1.368; H 2.096 -0.077 2.555"}}], "run_times": ["ωB97X-D3(BJ) relaxations of a neutral species, with its vibrations, and its single points in four functionals and with spin–orbit coupling, and its ions at that structure, its Hartree–Fock orbitals and its dipole in small fields, in PySCF, 2 runs (14 to 15 atoms): 1,121 to 1,743 s each on 8 vCPUs (AMD EPYC).", "search over the ions' shapes, conformers and spins, with the learned potential OrbMol-v2, 4 runs (6 to 15 atoms): 28 to 85 s each on 4 vCPUs (AMD EPYC).", "ωB97X-D3(BJ) relaxations of a cation, with its vibrations, and its single points in four functionals and with spin–orbit coupling, in PySCF, 2 runs (14 to 15 atoms): 794 to 2,218 s each on 8 vCPUs (AMD EPYC).", "ωB97X-D3(BJ) relaxations of an anion, with its vibrations, and its single points in four functionals and with spin–orbit coupling, in PySCF, 3 runs (14 to 15 atoms): 877 to 2,104 s each on 8 vCPUs (AMD EPYC).", "search over shapes, conformers and spins, with the learned potential OrbMol-v2 (14 atoms): 43 s on 4 vCPUs (AMD EPYC).", "ωB97X-D3(BJ) relaxations of an anion, with a single point in ωB97M-V, in PySCF (14 atoms): 123 s on 8 vCPUs (AMD EPYC).", "ωB97X-D3(BJ) relaxations of a neutral species, with its vibrations, and its single points in four functionals and with spin–orbit coupling, and its ions at that structure, its Hartree–Fock orbitals and its dipole in small fields, in PySCF, 3 runs (1 to 9 atoms): 14 to 707 s each on 4 vCPUs (AMD EPYC).", "ωB97X-D3(BJ) relaxations of a cation, with its vibrations, and its single points in four functionals and with spin–orbit coupling, in PySCF, 3 runs (1 to 9 atoms): 10 to 1,369 s each on 4 vCPUs (AMD EPYC).", "ωB97X-D3(BJ) relaxations of an anion, with its vibrations, and its single points in four functionals and with spin–orbit coupling, in PySCF, 2 runs (1 to 6 atoms): 13 to 857 s each on 4 vCPUs (AMD EPYC).", "ωB97X-D3(BJ) relaxations of an anion, in PySCF (9 atoms): 109 s on 4 vCPUs (AMD EPYC)."]}